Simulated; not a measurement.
{"formula": "Sc3Rh2Ga", "space_group": "P4/mmm", "property": "plasma frequency and Fermi velocity", "method": {"name": "r²SCAN", "program": "The DFT code and BoltzTraP2 26.3.1", "known_error": "In our tests on 28 metals, its plasma frequencies missed the measured ones by 13% in the median and were mostly too high, most of all in the magnets Fe and FeSn, at 1.7 and 2.6 times the measured."}, "notes": ["BoltzTraP2 interpolated the bands from 1200 irreducible k-points. The sums over the Fermi surface are at 300 K, without spin–orbit coupling. The plasma frequency is Drude's, unscreened. All electrons are taken to have one mean free path λ, which isn't calculated. Correlations that make electrons heavier are left out."], "values": {"plasma_frequency_eV": 4.24, "rms_fermi_velocity_1e5_m_per_s": 5.43, "resistivity_times_mean_free_path_1e-16_ohm_m2": 15.6, "lowest_plasma_frequency_eV": 3.9, "highest_plasma_frequency_eV": 4.4, "resistivity_times_mean_free_path_along_best_axis_1e-16_ohm_m2": 14.1, "resistivity_times_mean_free_path_along_worst_axis_1e-16_ohm_m2": 19.6}, "structure": {"cell": {"a": 3.248, "c": 9.824}, "sites": [["Sc", "1a", 0, 0, 0], ["Sc", "2g", 0, 0, 0.3231], ["Rh", "2h", 0.5, 0.5, 0.1649], ["Ga", "1d", 0.5, 0.5, 0.5]], "relaxed_in": "r²SCAN", "starting_structure": "a calculated one from the Alexandria database"}, "ground_state": {"method": "r²SCAN", "program": "dft", "energy_above_hull_meV_per_atom": 15, "magnetic_order": "none"}, "notes_on_the_results": {"notes": ["The plasma frequency is 4.40 eV in the ab plane and 3.90 along c, with a root mean square of 4.24. On their own k-mesh, these sums have 0.40 states per eV and atom at the Fermi level.", "The resistivity times λ is 14.1 × 10⁻¹⁶ Ω m² in the ab plane and 19.6 along c, with a harmonic mean of 15.6."]}, "run_times": {"this_property": ["r²SCAN single point with band energies, 5 runs (6 atoms, 432 k-points): from 14 s (bands at 84 k-points) to 26 s (bands at 320 k-points) on 4 vCPUs (AMD EPYC), summing to 1.8 min.", "r²SCAN single point with band energies, 2 runs (6 atoms, 432 k-points): 7 s (bands at 462 k-points) and 13 s (bands at 1,200 k-points) on 16 vCPUs (AMD EPYC).", "BoltzTraP2, band interpolation and Boltzmann transport, 4 runs (6 atoms, 6 bands): from 8 s (462 irreducible k-points) to 19 s (1,200 irreducible k-points) on 4 vCPUs (AMD EPYC), summing to 46 s.", "Together these used 16 vCPU-minutes."]}}